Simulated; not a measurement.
{"formula": "Ca3PbO", "space_group": "Pm-3m", "property": "relaxed structure and formation energy", "method": {"name": "r²SCAN", "program": "dft", "known_error": "On compounds other than oxides and halides in our tests, it missed measured formation enthalpies by 0.06 eV per atom and volumes by 1.6% on average. Its competing phases and elements may have used one too. Put on one zero, their energies agreed within 0.13 meV per atom in nine of ten, but about one magnetic run in fifty ended in another state."}, "notes": ["A learned potential took the relaxation's first steps, and DFT finished it. No distortion of lower symmetry was looked for, except any that an order of spins or orbitals brings, so the crystal may be unstable against one.", "The values with spin–orbit coupling rest on a further run, with no atom moved. All the others leave it out.", "The hull is built from a list of measured and predicted phases of these elements, in the same method. Most of those were relaxed by a learned potential and then loosely by DFT, which in a few left the potential's cell as it was.", "Without spin–orbit coupling, which lowers free atoms of Tl, Pb, Bi and Po, the cohesive energy is too high.", "The formation energy is relative to fcc Ca, fcc Pb and O₂ molecules.", "Our list of phases has no other structure of this formula, so none was compared.", "Without spin–orbit coupling, the gap in r²SCAN of a compound of Pb, Bi or Po can be far wider than the real one, as it is in PbTe and Bi₂Te₃.", "With spin–orbit coupling a gap in r²SCAN is usually too narrow, so it needn't be nearer the real one than the gap without."], "caution": "Some of these results are doubtful; see the notes after them.", "structure": {"cell": {"a": 4.837}, "sites": [["Ca", "3c", 0, 0.5, 0.5], ["Pb", "1a", 0, 0, 0], ["O", "1b", 0.5, 0.5, 0.5]], "relaxed_in": "r²SCAN", "before_relaxation": {"source": "a measured one from the Crystallography Open Database", "space_group": "Pm-3m", "cell": {"a": 4.847}, "sites": [["Ca", "3c", 0, 0.5, 0.5], ["Pb", "1a", 0, 0, 0], ["O", "1b", 0.5, 0.5, 0.5]]}}, "values": {"formation_energy_eV_per_atom": -1.765, "energy_above_hull_meV_per_atom": 0, "cohesive_energy_eV_per_atom": 4.15, "band_gap_eV": 0.19, "gap_is_direct": true, "least_direct_gap_eV": 0.19, "density_g_per_cm3": 5.04, "volume_Å3_per_atom": 22.63, "magnetic_order": "none", "formation_energy_with_spin_orbit_eV_per_atom": -1.772, "band_gap_with_spin_orbit_eV": 0.0, "dimensions_of_bonding": 3, "is_polar": false, "nearest_neighbours_Å": {"Ca–O": 2.42, "Ca–Pb": 3.42}, "neighbours": {"Ca": "2 O at 2.42 Å (180° apart), 8 Ca at 3.42 Å and 4 Pb at 3.42 Å", "Pb": "12 Ca at 3.42 Å [cuboctahedron]", "O": "6 Ca at 2.42 Å [OCa₆ octahedron]"}, "lowest_mixture_of_other_formulas": [{"formula": "Ca2Pb", "space_group": "Pnma", "share_of_atoms": 0.6, "formation_energy_eV_per_atom": -0.717, "structure_is_from": "the Materials Project"}, {"formula": "CaO", "space_group": "Fm-3m", "share_of_atoms": 0.4, "formation_energy_eV_per_atom": -3.219, "structure_is_from": "the Materials Project"}], "energy_above_that_mixture_meV_per_atom": -47}, "measured": ["Measured at an unlisted temperature: a = 4.847 Å (Widera and Schäfer, Materials Research Bulletin 15, 1805, 1980; COD 1525462). The relaxed volume is 0.6% smaller.", "Measured: volume 22.77 Å³/atom (diffraction)."], "notes_on_the_results": {"notes": ["With a gap as narrow as this crystal's, r²SCAN can put the wrong valley lowest, as it does in Ge.", "The relaxed crystal is itself among the listed phases, one from the Materials Project, and the Materials Project or the COD lists a sample in its space group.", "No moments survive from a start with parallel spins.", "The band gap is direct, at Γ.", "With spin–orbit coupling any gap is at most 0.02 eV."]}, "run_times": {"relaxation_and_ground_state": ["r²SCAN single point, 5 runs (5 atoms): from 4 s (5×5×5 k-mesh, light settings) to 6 s (500 k-points) on 4 vCPUs (AMD EPYC), summing to 26 s.", "r²SCAN relaxation (5 atoms, 256 k-points, 4 steps): 7 s on 4 vCPUs (AMD EPYC).", "r²SCAN single point with band energies, 4 runs (5 atoms, 256 k-points): from 5 s (bands at 3 k-points) to 8 s (bands at 72 k-points) on 4 vCPUs (AMD EPYC), summing to 25 s.", "r²SCAN+SOC single point with band energies (5 atoms, 5×5×5 k-mesh, bands at 7 k-points): 7 s on 4 vCPUs (AMD EPYC).", "r²SCAN+SOC single point with band energies (5 atoms, 5×5×5 k-mesh, with a search for the band edges over many further k-points): 7 s on 16 vCPUs (AMD EPYC).", "Together these used 6.2 vCPU-minutes."]}}